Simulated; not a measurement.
{"formula": "MnNiCu2", "space_group": "I4/mmm", "property": "optical response and colour of a metal", "method": {"name": "r²SCAN", "program": "dft", "known_error": "In our tests on 21 metals, its reflectance near 633 nm missed the measured one by 4 percentage points in the median, but by 19 to 28 in copper, TiN and AuAl₂, and in an earlier test by 38 in VN."}, "notes": ["The spectrum is that of independent particles, without local fields or spin–orbit coupling. The free electrons' damping isn't calculated, but taken as 0.1 eV. The transitions between bands are smeared by 0.1 eV, and their lifetimes, which would smooth peaks and dips, are left out.", "A reflectance is a flat surface's at normal incidence, and the colour is that of its mirror reflection in daylight. They and ε are means over polarisations. The film is free-standing and has that mean ε, and the sunlight is AM1.5G. The sphere is far smaller than the wavelength, and a value for a range is a mean over photon energy.", "r²SCAN puts the filled d bands of Cu too high, so any transitions from them begin too low, in a true metal by some tenths of an eV. These are the figures of the magnetic order that is given, and can change much with that order. The plasma energy and colour can be far off if the moments are false.", "The lowest plasmon is taken as the first energy at which ε₁ rises through zero with an ε₂ under 2, or under 5 if that zero is sharp. The strongest peak of energy loss can lie far higher. Over 8 eV ε₁ often grazes zero, so the plasmon can be many eV wide, and another zero could have counted. Its energy hasn't been tested against measurement.", "The remaining notes are on the crystal's structure and ground state.", "r²SCAN can give a metal moments that are too large, or that the real one lacks, and can choose the wrong order."], "structure": {"cell": {"a": 3.545, "c": 7.512}, "sites": [["Mn", "2a", 0, 0, 0], ["Ni", "2b", 0, 0, 0.5], ["Cu", "4d", 0, 0.5, 0.25]], "relaxed_in": "r²SCAN", "starting_structure": "a calculated one from the Alexandria database"}, "values": {"unscreened_plasma_energy_of_free_electrons_eV": 6.16, "least_unscreened_plasma_energy_over_polarisations_eV": 5.96, "polarisation_of_plasmon_and_onset": "none, as they are those of the mean ε", "lowest_plasmon_eV": 11.35, "interband_onset_eV": null, "reflectance_percent": {"450 nm": 56, "550 nm": 56, "633 nm": 55, "650 nm": 54}, "permittivity_at_633_nm": {"ε1": -0.08, "ε2": 22}, "interband_ε2": {"0.5 eV": 14, "0.75 eV": 17, "1 eV": 14, "1.25 eV": 21, "1.5 eV": 20, "2 eV": 22, "3 eV": 15, "5 eV": 7.3}, "plasmonic_quality_−ε1/ε2_at_633_nm": 0.0, "colour_CIELAB": {"L*": 80, "a*": 0, "b*": 0, "C*": 0}, "sunlight_absorbed_by_an_opaque_piece_percent": 39, "daylight_through_a_10_nm_film_percent": 22, "width_of_hyperbolic_range_eV": 0.0, "absorption_of_a_small_sphere_in_water_um2_per_um3": {"400 to 700 nm": 14, "700 to 1350 nm": 6.6}, "mean_interband_ε2_from_800_to_2500_nm": 18}, "ground_state": {"method": "r²SCAN", "program": "dft", "energy_above_hull_meV_per_atom": 64, "magnetic_order": "ferromagnetic"}, "notes_on_the_results": {"notes": ["The free electrons' plasma energy is 6.16 eV (6.0 across c and 6.5 along c). The mean ε₁ first rises through zero at 1.84 eV, but with an ε₂ of 21 that is too damped to count as a plasmon. The lowest zero that is sharp, or has little loss, is the plasmon at 11.35 eV.", "Up to 8 eV, the mean ε₂ of the transitions between bands has local peaks of 18 at 0.7 eV and 22 at 2.0 eV. It is already over 1 at 0.3 eV, the lowest energy that is looked at, so no onset is given. A clear window, in which it stays under 1 just above the plasmon, is looked for only where the plasmon lies under 5 eV.", "At 633 nm, by axis, ε is −1.5 + 24i across c and 2.8 + 18i along c. Depending on the polarisation, it reflects 58% across c and 49% along c, a contrast of 8 points by the unrounded values.", "The absorption of a small sphere of it in water has no strong, clear peak between 0.5 and 5 eV, but rises to 71 μm² per μm³ by 5 eV. The sphere's plasmon needs ε₁ near −3.5 and a small ε₂.", "From 1.55 eV to 2.49 eV, ε₁ is negative for one polarisation and positive for another, and that is the widest of several such stretches. But to count as hyperbolic it has to be larger in size than ε₂ in both, and no such range is 0.05 eV wide. Within that stretch it comes nearest at 2.32 eV, where ε is −5.9 + 18i across c and 4.5 + 18i along c."]}, "run_times": {"this_property": ["r²SCAN single point with independent-particle optics (4 atoms, 4,500 k-points, 2,250-point k-mesh for the optics, 66 bands, k·p interpolation between the k-points, spin-polarised): 2.6 min on 4 vCPUs (Intel Xeon)."]}}